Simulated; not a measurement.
{"formula": "NbMoFe4", "space_group": "F-43m", "property": "electric field gradients and quadrupole couplings", "method": {"name": "r²SCAN", "program": "dft", "known_error": "In our tests on 74 crystals, none a known magnet or with a U, 83 quadrupole couplings lay typically 10% from the measured ones, but small ones can be far off, and in four salts with nearly degenerate d orbitals Fe's Mössbauer splittings were mostly 1.6 to 3 times too large."}, "notes": ["The gradients are for atoms at rest. Vzz is the tensor's principal value of largest size.", "The gradients are those of the magnetic state, whose order, uneven filling of the orbitals or slight distortion can give a site a gradient or an asymmetry that the structure's symmetry forbids. Where it makes a site's atoms differ, the largest is given.", "The remaining notes are on the crystal's structure and ground state.", "r²SCAN puts the magnetic metals Cr, Fe and Co too low in energy beside many of their compounds, so one that has been made can seem unstable, most of all where that element is among its competing phases.", "r²SCAN can give a metal moments that are too large, or that the real one lacks, and can choose the wrong order."], "values": {"sites": {"Nb": {"Vzz_1e21_V_per_m2": 0.0}, "Mo": {"Vzz_1e21_V_per_m2": 0.0}, "Fe": {"Vzz_1e21_V_per_m2": -3.77, "asymmetry": 0.0, "Vzz_axis": "along ⟨111⟩"}}}, "structure": {"cell": {"a": 6.839}, "sites": [["Nb", "4a", 0, 0, 0], ["Mo", "4c", 0.25, 0.25, 0.25], ["Fe", "16e", 0.6247, 0.6247, 0.6247]], "relaxed_in": "r²SCAN", "starting_structure": "a calculated one from the Alexandria database"}, "ground_state": {"method": "r²SCAN", "program": "dft", "energy_above_hull_meV_per_atom": 88, "magnetic_order": "ferromagnetic"}, "notes_on_the_results": {"notes": ["Among the atoms of Fe, Vzz lies along 4 different directions.", "By Löwdin's projections, Fe's d orbitals hold 6.73 electrons, and dxy + dx²−y² − (dxz + dyz)/2 − dz² is −0.08, with z along the axis of Vzz. These counts move charge from anions to cations, so they compare only between sites with like neighbours, and to about 0.03 electron. A positive imbalance makes Vzz more positive, but uneven p orbitals, which aren't counted, often outweigh it."]}, "run_times": {"this_property": ["r²SCAN single point with electric field gradients (6 atoms, 17×17×17 k-mesh, spin-polarised): 31 s on 16 vCPUs (AMD EPYC).", "r²SCAN single point with electric field gradients (6 atoms, 13×13×13 k-mesh, spin-polarised): 63 s on 4 vCPUs (AMD EPYC).", "r²SCAN single point (6 atoms, 10×10×10 k-mesh, spin-polarised): 38 s on 4 vCPUs (AMD EPYC).", "Together these used 15 vCPU-minutes."]}}